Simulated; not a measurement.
{"formula": "Ca2Si2O5(OH)2·H2O", "space_group": "Fdd2", "property": "phonon spectrum", "method": {"name": "harmonic phonons by finite displacements in r²SCAN", "program": "The DFT code for the forces and phonopy 4.13 for the interpolation, with our own scripts for the force constants and sums", "known_error": "In our tests of r²SCAN on insulators without moments, the highest optical frequency at Γ, without any longitudinal shift, was typically 1.3% from the measured one (91 crystals) and the entropy at 298 K 1.2% (62), with nine in ten within about 6 and 4%, but one soft polar mode was 30% too low."}, "notes": ["The force constants are from frozen waves at 5 distinct wavevectors, on a superlattice that is at least 11 Å across.", "The LO–TO splitting is from Born charges and ε∞ found by perturbation theory with r²SCAN.", "The optical frequencies at Γ are without the shift of the longitudinal modes.", "The sums over the modes are given whether or not the crystal survives to each temperature, and leave out anharmonicity and thermal expansion.", "An instability between the calculated wavevectors could be missed, as could a weak one to a uniform strain.", "The Debye temperature is that of a Debye spectrum with the same mean frequency, and can lie far from the usual one, which rests on the sound waves.", "The dispersion's lines are in the reciprocal axes of the conventional cell, and run from Γ up to the wave that doubles the primitive cell. A point with * is interpolated, which is least sure for the lowest branches, and can make a real mode imaginary. At ζ = 0 the longitudinal modes have their shift for that direction. Only the lowest and the highest modes are listed, and … stands for the rest.", "Wavevectors q are in the reciprocal axes of the conventional cell. After ≡ comes the shortest equivalent one.", "The remaining notes are on the crystal's structure and ground state.", "The gap in r²SCAN is typically 20 to 30% too narrow, by our tests."], "structure": {"cell": {"a": 11.066, "b": 19.787, "c": 5.991}, "sites": [["Ca", "16b", 0.0895, 0.1743, 0], ["H", "16b", -0.0021, 0.1826, 0.4824], ["H", "16b", 0.047, 0.0294, 0.075], ["Si", "16b", 0.09, 0.0662, 0.4975], ["O", "8a", 0, 0, 0.4988], ["O", "8a", 0, 0, 0.9733], ["O", "16b", 0.0331, 0.124, 0.653], ["O", "16b", 0.0334, 0.2859, 0.8621], ["O", "16b", 0.1217, 0.0877, 0.2476]], "relaxed_in": "r²SCAN", "starting_structure": "a measured one from the Crystallography Open Database"}, "values": {"has_imaginary_modes": false, "highest_frequency_cm-1": 3276, "optical_frequencies_at_gamma_cm-1": [103, 108, 117, 119, 123, 134, 149, 155, 163, 168, 175, 184, 185, 190, 193, 201, 207, 210, 214, 218, 228, 231, 236, 237, 247, 258, 260, 262, 274, 274, 279, 288, 307, 316, 325, 343, 343, 359, 376, 378, 389, 414, 423, 425, 430, 462, 471, 475, 480, 483, 492, 494, 495, 616, 619, 755, 759, 799, 803, 816, 819, 858, 863, 892, 894, 931, 942, 946, 979, 998, 1002, 1014, 1015, 1044, 1045, 1055, 1066, 1066, 1096, 1209, 1226, 1226, 1233, 1703, 1704, 2764, 2775, 2799, 2826, 3241, 3253, 3260, 3261], "highest_longitudinal_frequency_at_gamma_cm-1": 3276, "frequencies_at_zone_boundary_cm-1": {"q = (0, 1, 0)": [66, 66, 67, 67, 102, 102, 127, 127, 143, 143, 165, 165, 168, 168, 181, 181, 190, 190, 199, 199, 208, 208, 225, 225, 229, 229, 244, 244, 262, 262, 279, 279, 285, 285, 297, 297, 328, 328, 343, 343, 358, 358, 392, 392, 417, 417, 439, 439, 459, 459, 488, 488, 491, 491, 505, 505, 618, 618, 758, 758, 801, 801, 818, 818, 861, 861, 896, 896, 943, 943, 971, 971, 1000, 1000, 1015, 1015, 1049, 1049, 1067, 1067, 1097, 1097, 1226, 1226, 1233, 1233, 1704, 1704, 2769, 2769, 2838, 2838, 3255, 3255, 3264, 3264], "q = (1/2, 1/2, 1/2)": [85, 93, 110, 112, 121, 125, 127, 134, 139, 142, 148, 152, 162, 170, 173, 179, 184, 188, 192, 196, 211, 221, 225, 236, 239, 241, 250, 256, 259, 263, 266, 271, 279, 284, 306, 312, 324, 332, 336, 346, 351, 363, 378, 393, 397, 402, 433, 444, 457, 464, 475, 484, 488, 500, 518, 523, 618, 620, 754, 755, 801, 801, 830, 833, 850, 851, 893, 894, 925, 939, 948, 970, 1005, 1009, 1016, 1022, 1049, 1054, 1061, 1072, 1074, 1111, 1214, 1218, 1218, 1231, 1702, 1703, 2778, 2796, 2805, 2816, 3246, 3250, 3267, 3269], "q = (1, 0, 0)": [85, 85, 102, 102, 123, 123, 133, 133, 148, 148, 165, 165, 169, 169, 180, 180, 203, 203, 208, 208, 213, 213, 231, 231, 238, 238, 245, 245, 249, 249, 263, 263, 281, 281, 304, 304, 329, 329, 350, 350, 364, 364, 384, 384, 398, 398, 446, 446, 453, 453, 472, 472, 497, 497, 515, 515, 625, 625, 754, 754, 812, 812, 843, 843, 848, 848, 887, 887, 944, 944, 964, 964, 1008, 1008, 1011, 1011, 1045, 1045, 1069, 1069, 1084, 1084, 1217, 1217, 1220, 1220, 1704, 1704, 2788, 2788, 2800, 2800, 3250, 3250, 3263, 3263], "q = (0, 0, 1) ≡ (1, 1, 0)": [94, 94, 115, 115, 122, 122, 129, 129, 143, 143, 154, 154, 172, 172, 183, 183, 199, 199, 208, 208, 216, 216, 226, 226, 232, 232, 254, 254, 255, 255, 261, 261, 281, 281, 301, 301, 334, 334, 342, 342, 373, 373, 382, 382, 396, 396, 440, 440, 463, 463, 470, 470, 494, 494, 515, 515, 625, 625, 753, 753, 812, 812, 841, 841, 848, 848, 884, 884, 952, 952, 956, 956, 1006, 1006, 1012, 1012, 1055, 1055, 1063, 1063, 1084, 1084, 1217, 1217, 1219, 1219, 1704, 1704, 2785, 2785, 2804, 2804, 3252, 3252, 3260, 3260]}, "dispersion_cm-1": {"(ζ, 0, 0)": {"ζ = 0": [0, 0, 0, 105, 109, 117, 119, 123, 139, 149, 155, 163, 168, 175, 184, 189, 190, "…", 2826, 3241, 3253, 3261, 3275], "ζ = 1/2*": [56, 58, 80, 99, 117, 119, 130, 135, 141, 144, 156, 158, 167, 178, 179, "…", 2816, 3245, 3253, 3261, 3270], "ζ = 1": [85, 85, 102, 102, 123, 123, 133, 133, 148, 148, 165, 165, 169, 169, 180, 180, 203, 203, 208, 208, 213, 213, 231, 231, 238, 238, 245, 245, 249, 249, "…", 1704, 1704, 2788, 2788, 2800, 2800, 3250, 3250, 3263, 3263]}, "(0, ζ, 0)": {"ζ = 0": [0, 0, 0, 103, 108, 119, 123, 125, 134, 149, 155, 163, 168, 175, 185, 189, 190, "…", 2848, 3253, 3260, 3261, 3265], "ζ = 1/2*": [34, 35, 55, 92, 101, 110, 123, 132, 135, 155, 156, 164, 168, 172, 181, "…", 2846, 3253, 3258, 3263, 3265], "ζ = 1": [66, 66, 67, 67, 102, 102, 127, 127, 143, 143, 165, 165, 168, 168, 181, 181, 191, 191, 199, 199, 208, 208, 225, 225, 229, 229, 244, 244, 262, 262, "…", 1704, 1704, 2769, 2769, 2838, 2838, 3255, 3255, 3264, 3264]}, "(0, 0, ζ)": {"ζ = 0": [0, 0, 0, 103, 108, 117, 119, 123, 134, 149, 155, 168, 170, 175, 184, 185, 192, "…", 2826, 3241, 3260, 3261, 3276], "ζ = 1/2*": [77, 82, 113, 119, 131, 132, 132, 133, 141, 143, 150, 154, 156, 166, 176, "…", 2817, 3245, 3251, 3267, 3268], "ζ = 1": [94, 94, 115, 115, 122, 122, 129, 129, 143, 143, 154, 154, 172, 172, 183, 183, 199, 199, 208, 208, 216, 216, 226, 226, 232, 232, 254, 254, 255, 255, "…", 1704, 1704, 2785, 2785, 2804, 2804, 3252, 3252, 3261, 3261]}}, "density_of_states": {"bin_width_cm-1": 200, "percent_of_modes": [20, 27, 12, 4, 12, 10, 4, 0, 2, 0, 0, 0, 0, 2, 2, 0, 4]}, "mean_frequency_cm-1": 747, "mean_frequency_by_element_cm-1": {"Ca": 212, "H": 1652, "Si": 591, "O": 467}, "debye_temperature_of_the_mean_frequency_K": 1433, "widest_gap_cm-1": 1057, "branch_groups": [{"branches": 56, "range_cm-1": [0, 531], "kinetic_energy_percent": {"O": 66, "Ca": 21, "Si": 11}}, {"branches": 2, "range_cm-1": [616, 626], "kinetic_energy_percent": {"Si": 55, "O": 42}}, {"branches": 2, "range_cm-1": [753, 760], "kinetic_energy_percent": {"H": 87, "O": 11}}, {"branches": 6, "range_cm-1": [799, 863], "kinetic_energy_percent": {"O": 41, "H": 38, "Si": 21}}, {"branches": 2, "range_cm-1": [884, 898], "kinetic_energy_percent": {"H": 78, "O": 17}}, {"branches": 4, "range_cm-1": [924, 979], "kinetic_energy_percent": {"O": 59, "Si": 32}}, {"branches": 4, "range_cm-1": [998, 1026], "kinetic_energy_percent": {"O": 42, "Si": 29, "H": 28}}, {"branches": 6, "range_cm-1": [1043, 1122], "kinetic_energy_percent": {"H": 45, "O": 41, "Si": 14}}, {"branches": 4, "range_cm-1": [1209, 1237], "kinetic_energy_percent": {"H": 91}}, {"branches": 2, "range_cm-1": [1701, 1707], "kinetic_energy_percent": {"H": 94}}, {"branches": 4, "range_cm-1": [2764, 2848], "kinetic_energy_percent": {"H": 93}}, {"branches": 4, "range_cm-1": [3241, 3276], "kinetic_energy_percent": {"H": 94}}], "zero_point_energy_meV_per_atom": 138.9, "vibrational_free_energy_meV_per_atom": {"50 K": 139, "100 K": 138, "200 K": 132, "298 K": 120, "600 K": 57, "1000 K": -73}, "vibrational_entropy_J_per_K_mol_atoms": {"50 K": 0.7, "100 K": 3.1, "200 K": 8.8, "298 K": 13.9, "600 K": 25.7, "1000 K": 36.2}, "isochoric_heat_capacity_J_per_K_mol_atoms": {"50 K": 1.8, "100 K": 5.7, "200 K": 11.0, "298 K": 14.2, "600 K": 19.3, "1000 K": 21.8}, "isochoric_specific_heat_at_298_K_J_per_g_K": 0.846, "mean_on_site_force_constant_N_per_m": {"Ca": 127, "H": 219, "Si": 768, "O": 358}, "rms_displacement_along_one_axis_at_298_K_Å": {"Ca": 0.086, "H": 0.15, "Si": 0.074, "O": 0.101}, "rms_displacement_along_one_axis_at_0_K_Å": {"Ca": 0.048, "H": 0.126, "Si": 0.043, "O": 0.062}, "rms_displacement_by_axis_at_298_K_Å": {"Ca": {"a": 0.084, "b": 0.085, "c": 0.089}, "H": {"a": 0.16, "b": 0.149, "c": 0.14}, "Si": {"a": 0.074, "b": 0.074, "c": 0.074}, "O": {"a": 0.107, "b": 0.101, "c": 0.095}}}, "ground_state": {"method": "r²SCAN", "program": "dft", "energy_above_hull_meV_per_atom": 0, "magnetic_order": "none"}, "notes_on_the_results": {"notes": ["The zone's boundary is listed only where a wave doubles the cell. The softest mode there has 48% of its kinetic energy on O, 33% on Ca and 18% on Si."]}, "run_times": {"this_property": ["r²SCAN single point (32 atoms, 32 k-points): 17 s on 4 vCPUs (AMD EPYC).", "r²SCAN single point, 219 runs: from 5 s (32 atoms, 32 k-points) to 30 s (64 atoms, 16 k-points) on 16 vCPUs, summing to 50 min.", "r²SCAN DFPT permittivity and Born charges with their ground state (32 atoms, 32 k-points, further k-points of its own for the field's response): 18 s on 16 vCPUs (AMD EPYC).", "phonopy, phonon spectrum and thermal properties from given force constants (32 atoms): 55 s on 4 vCPUs (Intel Xeon).", "phonopy, phonon density of states from given force constants (32 atoms): 23 s on 4 vCPUs (Intel Xeon).", "phonopy, phonon dispersion from given force constants (32 atoms): 2 s on 4 vCPUs (Intel Xeon).", "Together these used 14 vCPU-hours."]}}